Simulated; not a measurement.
{"series": "surface segregation, as the face changes (dopant: C; crystal: Si; cover: H)", "what_changes": "the face", "about": "These values are gathered from the members' own records, and the series may have further members that aren't given here. A pair of members is compared in the methods that have both. The methods disagree on it if two put it in opposite orders, each by more than any stated margin, and it's otherwise too close to tell if one is within that margin. Signs are counted likewise. A percentage is null where the mean size is within the margin. Agreement between methods doesn't show that they're right.", "quantities": [{"quantity": "the segregation energy from a deep layer to the lowest site in the outermost layer of the atoms that it replaces, with any cover left in place, in eV", "methods_and_checks": ["Plane-wave PAW DFT on slabs in the DFT code, with no zero-point terms. The structures were relaxed with r²SCAN+rVV10, and any other method is a single point on those. This sort of step missed our check against measurements. Against 6 measured segregation enthalpies on Si(001) and Ge(001), r²SCAN+rVV10 was off by 0.29 eV on average (53% of their mean size), and too low in 4. On the same structures the error was 0.30 eV (53%) in HSE06-D3(BJ), 0.26 eV (47%) in rev-vdW-DF2, 0.28 eV (51%) in RPBE. Of 9 differences over 0.3 eV between those cases, r²SCAN+rVV10 had the right sign in 8, and was off by 0.39 eV (72%) on average. The references are all one laboratory's, from growth that may not have reached equilibrium, and no compound was checked. RPBE has no dispersion term, so can put a state that dispersion binds, as it does a large adsorbed molecule, far too high. The methods' agreement is therefore also counted without it. "], "members": [{"member": "(001)-2×1", "r²SCAN+rVV10": -0.94, "HSE06-D3(BJ)": -1.01, "rev-vdW-DF2": -0.85, "RPBE": -0.96, "ωB97M-V": -0.87}, {"member": "(110)", "r²SCAN+rVV10": -1.28, "HSE06-D3(BJ)": -1.38, "rev-vdW-DF2": -1.15, "RPBE": -1.26, "ωB97M-V": -1.23}, {"member": "(111)", "r²SCAN+rVV10": -0.89, "HSE06-D3(BJ)": -0.96, "rev-vdW-DF2": -0.83, "RPBE": -0.96}], "agreement": {"margin": 0.03, "all methods but RPBE": {"on_each_member's_sign": {"agree": 3, "disagree": 0}, "on_each_pair's_order": {"agree": 2, "disagree": 0, "too_close_to_tell": 1}}, "all methods": {"on_each_member's_sign": {"agree": 3, "disagree": 0}, "on_each_pair's_order": {"agree": 2, "disagree": 0, "too_close_to_tell": 1}}, "HSE06-D3(BJ) against r²SCAN+rVV10": {"on_each_member's_sign": {"agree": 3, "disagree": 0}, "on_each_pair's_order": {"agree": 3, "disagree": 0}, "mean_difference": -0.08, "mean_absolute_difference_as_percent_of_the_mean_size": 7.7, "mean_absolute_difference_in_changes_between_members_as_percent_of_their_mean_size": 7.7}, "rev-vdW-DF2 against r²SCAN+rVV10": {"on_each_member's_sign": {"agree": 3, "disagree": 0}, "on_each_pair's_order": {"agree": 2, "disagree": 0, "too_close_to_tell": 1}, "mean_difference": 0.0933, "mean_absolute_difference_as_percent_of_the_mean_size": 9.0, "mean_absolute_difference_in_changes_between_members_as_percent_of_their_mean_size": 17.9}, "ωB97M-V against r²SCAN+rVV10": {"on_each_member's_sign": {"agree": 2, "disagree": 0}, "on_each_pair's_order": {"agree": 1, "disagree": 0}, "mean_difference": 0.06, "mean_absolute_difference_as_percent_of_the_mean_size": 5.4, "mean_absolute_difference_in_changes_between_members_as_percent_of_their_mean_size": 5.9}, "RPBE against r²SCAN+rVV10": {"on_each_member's_sign": {"agree": 3, "disagree": 0}, "on_each_pair's_order": {"agree": 2, "disagree": 0, "too_close_to_tell": 1}, "mean_difference": -0.0233, "mean_absolute_difference_as_percent_of_the_mean_size": 3.5, "mean_absolute_difference_in_changes_between_members_as_percent_of_their_mean_size": 23.1}}}, {"quantity": "the segregation energy from a deep layer to the lowest site in the second outermost layer of the atoms that it replaces, with any cover left in place, in eV", "methods_and_checks": ["Plane-wave PAW DFT on slabs in the DFT code, with no zero-point terms. The structures were relaxed with r²SCAN+rVV10, and any other method is a single point on those. This sort of step missed our check against measurements. Against 6 measured segregation enthalpies on Si(001) and Ge(001), r²SCAN+rVV10 was off by 0.29 eV on average (53% of their mean size), and too low in 4. On the same structures the error was 0.30 eV (53%) in HSE06-D3(BJ), 0.26 eV (47%) in rev-vdW-DF2, 0.28 eV (51%) in RPBE. Of 9 differences over 0.3 eV between those cases, r²SCAN+rVV10 had the right sign in 8, and was off by 0.39 eV (72%) on average. The references are all one laboratory's, from growth that may not have reached equilibrium, and no compound was checked. RPBE has no dispersion term, so can put a state that dispersion binds, as it does a large adsorbed molecule, far too high. The methods' agreement is therefore also counted without it. "], "members": [{"member": "(001)-2×1", "r²SCAN+rVV10": -0.49, "HSE06-D3(BJ)": -0.51, "rev-vdW-DF2": -0.46, "RPBE": -0.49, "ωB97M-V": -0.48}, {"member": "(110)", "r²SCAN+rVV10": -0.47, "HSE06-D3(BJ)": -0.5, "rev-vdW-DF2": -0.41, "RPBE": -0.4, "ωB97M-V": -0.49}, {"member": "(111)", "r²SCAN+rVV10": -0.65, "HSE06-D3(BJ)": -0.69, "rev-vdW-DF2": -0.6, "RPBE": -0.6}], "agreement": {"margin": 0.03, "all methods but RPBE": {"on_each_member's_sign": {"agree": 3, "disagree": 0}, "on_each_pair's_order": {"agree": 2, "disagree": 0, "too_close_to_tell": 1}}, "all methods": {"on_each_member's_sign": {"agree": 3, "disagree": 0}, "on_each_pair's_order": {"agree": 2, "disagree": 0, "too_close_to_tell": 1}}, "HSE06-D3(BJ) against r²SCAN+rVV10": {"on_each_member's_sign": {"agree": 3, "disagree": 0}, "on_each_pair's_order": {"agree": 2, "disagree": 0, "too_close_to_tell": 1}, "mean_difference": -0.03, "mean_absolute_difference_as_percent_of_the_mean_size": 5.6, "mean_absolute_difference_in_changes_between_members_as_percent_of_their_mean_size": 11.1}, "rev-vdW-DF2 against r²SCAN+rVV10": {"on_each_member's_sign": {"agree": 3, "disagree": 0}, "on_each_pair's_order": {"agree": 2, "disagree": 0, "too_close_to_tell": 1}, "mean_difference": 0.0467, "mean_absolute_difference_as_percent_of_the_mean_size": 8.7, "mean_absolute_difference_in_changes_between_members_as_percent_of_their_mean_size": 16.7}, "ωB97M-V against r²SCAN+rVV10": {"on_each_member's_sign": {"agree": 2, "disagree": 0}, "on_each_pair's_order": {"agree": 0, "disagree": 0, "too_close_to_tell": 1}, "mean_difference": -0.005, "mean_absolute_difference_as_percent_of_the_mean_size": 3.1, "mean_absolute_difference_in_changes_between_members_as_percent_of_their_mean_size": null}, "RPBE against r²SCAN+rVV10": {"on_each_member's_sign": {"agree": 3, "disagree": 0}, "on_each_pair's_order": {"agree": 2, "disagree": 0, "too_close_to_tell": 1}, "mean_difference": 0.04, "mean_absolute_difference_as_percent_of_the_mean_size": 7.5, "mean_absolute_difference_in_changes_between_members_as_percent_of_their_mean_size": 38.9}}}]}